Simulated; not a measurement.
{"formula": "C11H19Cl2NO3RuS2", "space_group": "P-1", "property": "Mössbauer parameters", "of": {"nucleus": "99Ru"}, "method": {"name": "r²SCAN+rVV10", "program": "dft", "known_error": "In our tests its isomer shifts missed 11 measured ones by 0.06 mm/s on average, of a range of 1.9."}, "notes": ["The parameters are for atoms at rest. Velocities are for the γ ray of 89.4 keV. The coupling is eQVzz, for the excited level's tabulated quadrupole moment Q of +231 mb (Stone, IAEA, INDC(NDS)-0833, 2021).", "The isomer shift is against Ru metal, from the density at the nucleus by a straight line that is fitted to the measured shifts of 11 sites. Four of those are complex ions, which we calculated in salts of our own choice. We haven't compared this nucleus's calculated couplings with measured ones.", "Where the asymmetry is near 1, the signs and Vzz's axis say little."], "caution": "The crystal's structure or ground state is in some doubt; see the notes after the results.", "values": {"sites": {"Ru": {"isomer_shift_mm_per_s": -0.5, "quadrupole_coupling_mm_per_s": 0.5, "Vzz_1e21_V_per_m2": 6.42, "asymmetry": 0.92, "Vzz_axis": "at 90° to its shortest bond (to O)"}}}, "structure": {"cell": {"a": 8, "b": 8.135, "c": 14.222, "alpha": 84.23, "beta": 80.31, "gamma": 64.07}, "sites": [["N", "2i", 0.1237, 0.1786, 0.1069], ["H", "2i", 0.0677, 0.3054, 0.6202], ["H", "2i", 0.0806, 0.1342, 0.8438], ["H", "2i", 0.0821, 0.6694, 0.5402], ["H", "2i", 0.1015, 0.5716, 0.8942], ["H", "2i", 0.1234, 0.6252, 0.2837], ["H", "2i", 0.1386, 0.5865, 0.0645], ["H", "2i", 0.1485, 0.496, 0.3942], ["H", "2i", 0.1825, 0.9171, 0.4652], ["H", "2i", 0.2526, 0.6605, 0.6101], ["H", "2i", 0.2696, 0.4526, 0.5652], ["H", "2i", 0.3274, 0.8826, 0.9261], ["H", "2i", 0.3569, 0.048, 0.5966], ["H", "2i", 0.359, 0.789, 0.3722], ["H", "2i", 0.3828, 0.0944, 0.7128], ["H", "2i", 0.4266, 0.8311, 0.4791], ["H", "2i", 0.3923, 0.3693, 0.8737], ["H", "2i", 0.3992, 0.8748, 0.6909], ["H", "2i", 0.4171, 0.2893, 0.9961], ["H", "2i", 0.4286, 0.6266, 0.069], ["Ru", "2i", 0.1876, 0.1749, 0.2458], ["C", "2i", 0.0104, 0.6891, 0.937], ["C", "2i", 0.0298, 0.7, 0.0314], ["C", "2i", 0.0513, 0.5795, 0.3448], ["C", "2i", 0.0923, 0.1462, 0.9174], ["C", "2i", 0.1763, 0.5886, 0.5915], ["C", "2i", 0.2289, 0.0055, 0.9633], ["C", "2i", 0.2412, 0.0254, 0.0575], ["C", "2i", 0.324, 0.8836, 0.4291], ["C", "2i", 0.3815, 0.8867, 0.1115], ["C", "2i", 0.4257, 0.9903, 0.6598], ["C", "2i", 0.49, 0.2971, 0.9246], ["O", "2i", 0.173, 0.4402, 0.7642], ["O", "2i", 0.2801, 0.215, 0.4585], ["O", "2i", 0.3886, 0.9273, 0.1925], ["S", "2i", 0.038, 0.5599, 0.6991], ["S", "2i", 0.3279, 0.0923, 0.3773], ["Cl", "2i", 0.0095, 0.9772, 0.7017], ["Cl", "2i", 0.378, 0.332, 0.1778]], "relaxed_in": "r²SCAN+rVV10", "starting_structure": "a measured one from the Crystallography Open Database"}, "ground_state": {"method": "r²SCAN+rVV10", "program": "dft", "energy_above_hull_meV_per_atom": 217, "magnetic_order": "none"}, "notes_on_the_results": {"notes": ["By Löwdin's projections, Ru's d orbitals hold 7.13 electrons, and dxy + dx²−y² − (dxz + dyz)/2 − dz² is −0.01, with z along the axis of Vzz. These counts move charge from anions to cations, so they compare only between sites with like neighbours, and to about 0.03 electron. A positive imbalance makes Vzz more positive, but uneven p orbitals, which aren't counted, often outweigh it.", "The remaining notes are on the crystal's structure and ground state.", "In our tests on crystals of molecules, so narrow a gap in r²SCAN+rVV10 was typically 25 to 40% narrower than HSE06's."]}, "run_times": {"this_property": ["r²SCAN+rVV10 single point with electric field gradients (78 atoms, 60 k-points): 59 s on 16 vCPUs (Intel Xeon).", "r²SCAN+rVV10 single point (78 atoms, 60 k-points): 1.9 min on 16 vCPUs (Intel Xeon).", "Together these used 46 vCPU-minutes."]}}